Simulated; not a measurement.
{"formula": "Y3AsS6", "space_group": "Cmc2_1", "property": "electric field gradients and quadrupole couplings", "method": {"name": "r²SCAN", "program": "dft", "known_error": "In our tests on 74 crystals, 83 quadrupole couplings of various elements lay typically 10% from the measured ones, and within 25% four times in five, though small ones can be far off."}, "notes": ["The gradients are for atoms at rest. Vzz is the tensor's principal value of largest size. A coupling is the size of eQVzz/h, for the isotope's tabulated quadrupole moment Q (Stone, IAEA, INDC(NDS)-0833, 2021). A site's number counts its element's sites in the structure's order.", "The remaining notes are on the crystal's structure and ground state.", "The gap in r²SCAN is typically 20 to 30% too narrow, by our tests."], "caution": "Some of these results are doubtful; see the notes after them.", "values": {"sites": {"Y1": {"Vzz_1e21_V_per_m2": -4.87, "asymmetry": 0.23}, "Y2": {"Vzz_1e21_V_per_m2": -8.59, "asymmetry": 0.83}, "As": {"Vzz_1e21_V_per_m2": -12.1, "asymmetry": 0.45, "Vzz_axis": "at 53° to its shortest bond (to S)", "isotope": "75As", "quadrupole_coupling_size_MHz": 90.8, "highest_NQR_line_MHz": 46.9}, "S1": {"Vzz_1e21_V_per_m2": 1.74, "asymmetry": 0.23, "isotope": "33S", "quadrupole_coupling_size_MHz": 2.91, "highest_NQR_line_MHz": 1.47}, "S2": {"Vzz_1e21_V_per_m2": 11.6, "asymmetry": 0.01, "isotope": "33S", "quadrupole_coupling_size_MHz": 19.4, "highest_NQR_line_MHz": 9.7}, "S3": {"Vzz_1e21_V_per_m2": 15.3, "asymmetry": 0.27, "isotope": "33S", "quadrupole_coupling_size_MHz": 25.6, "highest_NQR_line_MHz": 13.0}, "S4": {"Vzz_1e21_V_per_m2": 0.79, "asymmetry": 0.47, "isotope": "33S", "quadrupole_coupling_size_MHz": 1.33, "highest_NQR_line_MHz": 0.69}}}, "structure": {"cell": {"a": 10.547, "b": 13.107, "c": 6.911}, "sites": [["Y", "4a", 0, 0.0994, 0], ["Y", "8b", 0.1865, 0.3973, 0.0733], ["As", "4a", 0, 0.3207, 0.638], ["S", "4a", 0, 0.276, 0.2107], ["S", "4a", 0, 0.4753, 0.8196], ["S", "8b", 0.1628, 0.2396, 0.7875], ["S", "8b", 0.1643, 0.0242, 0.2846]], "relaxed_in": "r²SCAN", "starting_structure": "a calculated one from the Alexandria database"}, "ground_state": {"method": "r²SCAN", "program": "dft", "energy_above_hull_meV_per_atom": 62, "magnetic_order": "none"}, "notes_on_the_results": {"notes": ["By Löwdin's projections, As's p orbital along the axis of Vzz holds 1.01 electrons, and the two across it 0.81 each on average. These counts move charge from anions to cations, so they compare only between sites with like neighbours, and to about 0.03 electron. In our tests such counts followed large changes of a gradient, but not always those of about 10%.", "Where the asymmetry is near 1, Vzz's sign and axis say little."]}, "run_times": {"this_property": ["r²SCAN single point with electric field gradients (20 atoms, 90 k-points): 45 s on 4 vCPUs (Intel Xeon).", "r²SCAN single point (20 atoms, 90 k-points): 68 s on 4 vCPUs (Intel Xeon).", "Together these used 7.5 vCPU-minutes."]}}